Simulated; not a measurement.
{"formula": "TaW3", "space_group": "Cmcm", "property": "relaxed structure and formation energy", "method": {"name": "r²SCAN", "program": "dft", "known_error": "On alloys and other crystals with few anions or none in our tests, it missed measured formation enthalpies by 0.05 eV per atom and volumes by 1.5% on average. Its competing phases and elements may have used one too. Put on one zero, their energies agreed within 0.13 meV per atom in nine of ten, but about one magnetic run in fifty ended in another state."}, "notes": ["A learned potential took the relaxation's first steps, and DFT finished it. No distortion of lower symmetry was looked for, except any that an order of spins or orbitals brings, so the crystal may be unstable against one.", "The values with spin–orbit coupling rest on a further run, with no atom moved. All the others leave it out.", "The hull is built from a list of measured and predicted phases of these elements, in the same method. Most of those were relaxed by a learned potential and then loosely by DFT, which in a few left the potential's cell as it was.", "In our tests the cohesive energies of 22 transition metals missed by 0.4 eV per atom on average, and a compound carries its elements' errors in proportion.", "The states at the Fermi level are averaged over about 0.1 eV.", "A label such as W1 counts that element's sites, in the structure's order.", "The formation energy is relative to bcc Ta and bcc W."], "values": {"formation_energy_eV_per_atom": -0.09, "energy_above_hull_meV_per_atom": 8, "cohesive_energy_eV_per_atom": 8.05, "band_gap_eV": 0.0, "states_at_fermi_level_per_eV_per_atom": 0.33, "unenhanced_sommerfeld_coefficient_mJ_per_K2_per_mol_of_atoms": 0.78, "density_g_per_cm3": 18.64, "volume_Å3_per_atom": 16.31, "magnetic_order": "none", "formation_energy_with_spin_orbit_eV_per_atom": -0.088, "band_gap_with_spin_orbit_eV": 0.0, "states_at_fermi_level_with_spin_orbit_per_eV_per_atom": 0.34, "dimensions_of_bonding": 3, "is_polar": false, "nearest_neighbours_Å": {"Ta–W": 2.76, "W–W": 2.76}, "neighbours": {"Ta": "12 W (8 at 2.76 to 2.78 and 4 at 3.19 to 3.20 Å) and 2 Ta at 3.19 Å", "W1": "10 W (6 at 2.76, 2 at 2.77 and 2 at 3.20 Å) and 4 Ta (2 at 3.19 and 2 at 3.20 Å)", "W2": "10 W (4 at 2.76 to 2.77 and 6 at 3.16 to 3.23 Å) and 4 Ta (1 at 2.76, 1 at 2.77 and 2 at 2.78 Å)"}, "lowest_mixture_of_other_formulas": [{"formula": "TaW5", "space_group": "Cmmm", "share_of_atoms": 0.5, "formation_energy_eV_per_atom": -0.076, "structure_is_from": "Alexandria"}, {"formula": "TaW2", "space_group": "I4/mmm", "share_of_atoms": 0.5, "formation_energy_eV_per_atom": -0.119, "structure_is_from": "OQMD"}], "energy_above_that_mixture_meV_per_atom": 8}, "structure": {"cell": {"a": 6.389, "b": 9.036, "c": 4.521}, "sites": [["Ta", "4c", 0, 0.1243, 0.25], ["W", "4c", 0, 0.6257, 0.25], ["W", "8g", 0.2473, 0.3749, 0.25]], "relaxed_in": "r²SCAN", "before_relaxation": {"source": "a calculated one from the Alexandria database", "space_group": "Cmcm", "cell": {"a": 6.418, "b": 9.061, "c": 4.548}, "sites": [["Ta", "4c", 0, 0.1245, 0.25], ["W", "4c", 0, 0.6254, 0.25], ["W", "8g", 0.2474, 0.3749, 0.25]]}}, "notes_on_the_results": {"notes": ["Another structure of this formula, one from OQMD in space group Immm, lies 2 meV per atom below the crystal, which counts as a tie, and has nearly the same volume.", "No lower state came from starting with parallel spins."]}, "run_times": {"relaxation_and_ground_state": ["The learned potential PET-MAD, first guess at the structure, which DFT may not use (8 atoms): 10 s on 4 vCPUs (Intel Xeon).", "r²SCAN single point, 5 runs (8 atoms): from 6 s (72 k-points, spin-polarised) to 21 s (672 k-points) on 4 vCPUs (AMD EPYC), summing to 60 s.", "r²SCAN relaxation, 2 runs (8 atoms, 5 steps): 6 s (256 k-points) and 10 s (672 k-points) on 16 vCPUs (AMD EPYC).", "r²SCAN single point with band energies (8 atoms, 360 k-points, bands at 283 k-points): 10 s on 16 vCPUs (AMD EPYC).", "r²SCAN single point with density of states (8 atoms, 216 k-points, 1,728-point k-mesh for the density of states): 5 s on 16 vCPUs (AMD EPYC).", "r²SCAN+SOC single point with density of states (8 atoms, 216 k-points, 1,728-point k-mesh for the density of states): 23 s on 16 vCPUs (AMD EPYC).", "Together these used 19 vCPU-minutes."]}}